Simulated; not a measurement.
{"formula": "SrYb2SbBr3", "space_group": "P4/mmm", "property": "Mössbauer parameters", "of": {"nucleus": "121Sb"}, "method": {"name": "r²SCAN+rVV10", "program": "dft", "known_error": "In our tests its isomer shifts missed 16 measured ones by 0.5 mm/s on average, and its quadrupole couplings missed 83 measured ones of various elements, three of them Sb's, by 10% in the median."}, "notes": ["The parameters are for atoms at rest. Velocities are for the γ ray of 37.13 keV. The coupling is eQVzz, for the ground level's tabulated quadrupole moment Q of −543 mb (Stone, IAEA, INDC(NDS)-0833, 2021).", "The isomer shift is against InSb, from the density at the nucleus by a straight line that is fitted to the measured shifts of 16 sites. In our tests that line put InSb itself at +0.47 mm/s, and not at zero. How well it ranks similar crystals hasn't been tested.", "Spin–orbit coupling is left out, which can move the gradients at and beside Yb and Sb. In our tests it moved some heavy elements' by next to nothing, and Bi's in Bi₂Se₃ by over half.", "The remaining notes are on the crystal's structure and ground state.", "r²SCAN binds trivalent Yb too weakly, by about 0.6 eV for each Yb atom beyond its usual error, and divalent YbCl₂ by 0.4, in our tests against measurement.", "r²SCAN puts ytterbium's filled 4f states too high, so the real gap may be much wider than r²SCAN's.", "With spin–orbit coupling a gap in r²SCAN+rVV10 is usually too narrow, so it needn't be nearer the real one than the gap without."], "structure": {"cell": {"a": 6.088, "c": 6.242}, "sites": [["Sr", "1a", 0, 0, 0], ["Yb", "2e", 0, 0.5, 0.5], ["Sb", "1b", 0, 0, 0.5], ["Br", "1d", 0.5, 0.5, 0.5], ["Br", "2f", 0, 0.5, 0]], "relaxed_in": "r²SCAN+rVV10", "starting_structure": "a calculated one from the Open Quantum Materials Database"}, "values": {"sites": {"Sb": {"isomer_shift_mm_per_s": 1.8, "quadrupole_coupling_mm_per_s": 1.7, "Vzz_1e21_V_per_m2": -3.89, "asymmetry": 0, "Vzz_axis": "along c (towards a neighbouring Sr)"}}}, "ground_state": {"method": "r²SCAN+rVV10", "program": "dft", "energy_above_hull_meV_per_atom": 81, "magnetic_order": "none"}, "notes_on_the_results": {"notes": ["By Löwdin's projections, Sb's valence shell holds 1.37 s and 4.04 p electrons, of which the p orbital along the axis of Vzz holds 1.34 electrons, and the two across it 1.35 each on average. These counts move charge from anions to cations, so they compare only between sites with like neighbours, and to about 0.03 electron. In our tests an imbalance of under 0.2 electron followed the gradient poorly. In a few test crystals an s electron was worth about −19 mm/s of shift, and a p electron +1.", "The remaining notes are on the crystal's structure and ground state.", "Spin–orbit coupling takes the ground state's density of states at the Fermi level from 0.00 to 5.14 per eV per atom."]}, "run_times": {"this_property": ["r²SCAN+rVV10 single point with electric field gradients (7 atoms, 180 k-points): 29 s on 4 vCPUs (Intel Xeon).", "r²SCAN+rVV10 single point (7 atoms, 180 k-points): 39 s on 4 vCPUs (Intel Xeon).", "Together these used 4.5 vCPU-minutes."]}}